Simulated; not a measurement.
{"formula": "ZnNi9O10", "space_group": "P-1", "property": "refractive index and optical absorption", "method": {"name": "r²SCAN+U by independent particles, moved to HSE06's gap, without excitons, local fields, phonons or spin–orbit coupling", "program": "dft", "known_error": "We have no test on magnets, and in our tests on 54 other crystals with direct gaps over 1.2 eV, it missed the refractive index measured below the gap by 3% on average."}, "notes": ["In a magnet one shift for all transitions is crude, and those within an ion's own shell, which colour many such crystals, are missing.", "The onsets share the error of HSE06's gap. In our tests on 44 magnetic insulators of 3d metals, HSE06 missed the measured gap, mostly an edge of absorption, by 0.7 eV on average, and was usually too wide.", "The remaining notes are on the crystal's structure and ground state.", "In our tests on oxides of divalent Mn or Ni, the gap in r²SCAN with a U was mostly too narrow, by up to 1.8 eV.", "r²SCAN+U can choose the wrong magnetic order, or give one to a crystal that really has none."], "values": {"refractive_index_at_long_wavelengths": 2.18, "electronic_permittivity": 4.74, "refractive_index_at_589_nm": 2.24, "birefringence_at_long_wavelengths": 0.002, "birefringence_at_589_nm": 0.002, "abbe_number": 25, "onset_of_direct_absorption_at_1_per_μm_eV": 4.74, "onset_above_band_gap_eV": 0.56, "onset_of_direct_absorption_at_10_per_μm_eV": 5.0, "direct_absorption_at_589_nm_per_μm": 0, "efficiency_of_an_ideal_solar_cell_0.5_μm_thick_by_direct_absorption_percent": 0.0}, "structure": {"cell": {"a": 5.135, "b": 5.924, "c": 6.625, "alpha": 77.18, "beta": 75.09, "gamma": 73.28}, "sites": [["Zn", "1a", 0, 0, 0], ["Ni", "1c", 0, 0.5, 0], ["Ni", "2i", 0.2005, 0.3002, 0.5996], ["Ni", "2i", 0.2005, 0.7995, 0.6001], ["Ni", "2i", 0.3989, 0.6, 0.2005], ["Ni", "2i", 0.3997, 0.1002, 0.2005], ["O", "1f", 0.5, 0, 0.5], ["O", "1h", 0.5, 0.5, 0.5], ["O", "2i", 0.0997, 0.4003, 0.2999], ["O", "2i", 0.1004, 0.8993, 0.3023], ["O", "2i", 0.3017, 0.6982, 0.8987], ["O", "2i", 0.3025, 0.2012, 0.8994]], "relaxed_in": "r²SCAN+U (U = 2.4 eV on Ni)", "starting_structure": "a calculated one from the Materials Project"}, "ground_state": {"method": "r²SCAN+U", "program": "dft", "energy_above_hull_meV_per_atom": 13, "magnetic_order": "antiferromagnetic"}, "notes_on_the_results": {"notes": ["Every transition is moved up by 1.07 eV, which makes the least direct gap 4.20 eV, as in HSE06. The band gap in HSE06 is 4.18 eV, and without phonons nothing is absorbed between the two.", "The transition across r²SCAN+U's least direct gap is forbidden or nearly so: its Kane energy 2|p|²/m is under 0.01 eV. The first transition at that point whose mean Kane energy is 1 eV or more lies 1.32 eV higher.", "Direct absorption that is under 1 per μm, but can still matter in a thick piece, begins at the least direct gap of 4.20 eV.", "The polarisations' onsets lie close together: their spread, from where one reaches 1 per μm to where all do, is 0.06 eV.", "Up to 11 eV, the mean ε₂, smoothed, has a peak of 12 at 5.7 eV."]}, "run_times": {"this_property": ["HSE06 single point with band energies (40 atoms, 18 k-points, bands at 5 k-points, spin-polarised): 83 s on 32 vCPUs (AMD EPYC).", "r²SCAN+U single point with independent-particle optics, 2 runs (40 atoms, 120 k-points, spin-polarised): 5.7 min (1 k-point for the optics, 146 empty bands) and 2.6 h (183 empty bands) on 16 vCPUs (AMD EPYC).", "Together these used 44 vCPU-hours."]}}